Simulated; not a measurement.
{"formula": "SmYb4O(BO3)3", "space_group": "Cm", "property": "electric field gradients and quadrupole couplings", "method": {"name": "r²SCAN", "program": "our DFT code", "known_error": "In our tests on 74 crystals, 83 quadrupole couplings of various elements lay typically 10% from the measured ones, and within 25% four times in five, though small ones can be far off."}, "notes": ["The gradients are for atoms at rest. Vzz is the tensor's principal value of largest size. A coupling is the size of eQVzz/h, for the isotope's tabulated quadrupole moment Q (Stone, IAEA, INDC(NDS)-0833, 2021). A site's number counts its element's sites in the structure's order.", "Spin–orbit coupling is left out, which can move the gradients at and beside Yb. In our tests it moved some heavy elements' by next to nothing, and Bi's in Bi₂Se₃ by over half.", "Any hyperfine field from the 4f moments of Sm is left out.", "The remaining notes are on the crystal's structure and ground state.", "Sm is calculated as trivalent, with its 4f electrons held in the core, so their moment and levels are left out. Its PAW file is pslibrary's, regenerated with an added f projector that was set by agreement with VASP.", "r²SCAN binds trivalent Yb too weakly, by about 0.6 eV for each Yb atom beyond its usual error, and divalent YbCl₂ by 0.4, in our tests against measurement.", "r²SCAN puts ytterbium's filled 4f states too high, so the real gap may be much wider than r²SCAN's.", "The ground state's values with spin–orbit coupling are our DFT code's without it, plus the changes that VASP finds in r²SCAN, since our DFT code can't add it with our PAW files that hold 4f electrons in the core."], "caution": "Some of these results are doubtful; see the notes after them.", "structure": {"cell": {"a": 8.087, "b": 16.012, "c": 3.613, "beta": 101.5}, "sites": [["Sm", "2a", 0.0014, 0, 0.0018], ["Yb", "4b", 0.1424, 0.3887, 0.3283], ["Yb", "4b", 0.2624, 0.1822, 0.6536], ["B", "2a", 0.378, 0, 0.7004], ["B", "4b", 0.4496, 0.3051, 0.0862], ["O", "2a", 0.2041, 0, 0.6053], ["O", "2a", 0.8237, 0, 0.4209], ["O", "4b", 0.0881, 0.144, 0.0772], ["O", "4b", 0.2919, 0.327, 0.8863], ["O", "4b", 0.4639, 0.075, 0.7494], ["O", "4b", 0.4693, 0.2318, 0.2884]], "relaxed_in": "r²SCAN", "starting_structure": "a guess, made by putting other elements into another crystal's structure, and relaxing or resizing it with learned potentials"}, "values": {"sites": {"Sm": {"Vzz_1e21_V_per_m2": null}, "Yb1": {"Vzz_1e21_V_per_m2": null}, "Yb2": {"Vzz_1e21_V_per_m2": null}, "B1": {"Vzz_1e21_V_per_m2": 2.65, "asymmetry": 0.01, "Vzz_axis": "along c", "isotope": "11B", "quadrupole_coupling_size_MHz": 2.6, "highest_NQR_line_MHz": 1.3}, "B2": {"Vzz_1e21_V_per_m2": 2.49, "asymmetry": 0.11, "Vzz_axis": "at 89° to its shortest bond (to O)", "isotope": "11B", "quadrupole_coupling_size_MHz": 2.44, "highest_NQR_line_MHz": 1.22}, "O1": {"Vzz_1e21_V_per_m2": -5.17, "asymmetry": 0.91, "isotope": "17O", "quadrupole_coupling_size_MHz": 3.2, "highest_NQR_line_MHz": 0.859}, "O2": {"Vzz_1e21_V_per_m2": -0.74, "asymmetry": 0.78, "isotope": "17O", "quadrupole_coupling_size_MHz": 0.458, "highest_NQR_line_MHz": 0.126}, "O3": {"Vzz_1e21_V_per_m2": -5.07, "asymmetry": 0.97, "isotope": "17O", "quadrupole_coupling_size_MHz": 3.14, "highest_NQR_line_MHz": 0.833}, "O4": {"Vzz_1e21_V_per_m2": -5.85, "asymmetry": 0.57, "isotope": "17O", "quadrupole_coupling_size_MHz": 3.62, "highest_NQR_line_MHz": 1.03}, "O5": {"Vzz_1e21_V_per_m2": -5.74, "asymmetry": 0.62, "isotope": "17O", "quadrupole_coupling_size_MHz": 3.56, "highest_NQR_line_MHz": 1.0}, "O6": {"Vzz_1e21_V_per_m2": -5.22, "asymmetry": 0.65, "isotope": "17O", "quadrupole_coupling_size_MHz": 3.23, "highest_NQR_line_MHz": 0.907}}}, "ground_state": {"method": "r²SCAN", "program": "our DFT code", "energy_above_hull_meV_per_atom": 49, "magnetic_order_without_the_4f_moments_of_Sm": "none"}, "notes_on_the_results": {"notes": ["In 10²¹ V/m², Vzz comes out as −14.9 (asymmetry 0.54) at Sm. That isn't given as a value, since the 4f electrons are frozen as a round shell, which leaves out their own gradient.", "In 10²¹ V/m², Vzz comes out as +15.6 (asymmetry 0.36) at Yb1 and −7.78 (asymmetry 0.60) at Yb2. That isn't given as a value, since the f shell may be partly filled, and this calculation can't be relied on for which of its orbitals are filled.", "By Löwdin's projections, B1's p orbital along the axis of Vzz holds 0.54 electrons, and the two across it 0.64 each on average; B2's p orbital along the axis of Vzz holds 0.57 electrons, and the two across it 0.65 each on average. These counts move charge from anions to cations, so they compare only between sites with like neighbours, and to about 0.03 electron. In our tests an imbalance of under 0.2 electron followed the gradient poorly.", "Where the asymmetry is near 1, Vzz's sign and axis say little."]}, "run_times": {"this_property": ["Our DFT code, r²SCAN single point with electric field gradients, 2 runs (18 atoms): 74 s (400 k-points) and 4.2 min (864 k-points) on 16 vCPUs (Intel Xeon).", "Our DFT code, r²SCAN single point (18 atoms, 400 k-points): 1.8 min on 16 vCPUs (Intel Xeon).", "Together these used 1.9 vCPU-hours."]}}